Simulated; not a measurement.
{"formula": "Y10PtAl3", "space_group": "P6_3/mmc", "property": "electric field gradients and quadrupole couplings", "method": {"name": "r²SCAN", "program": "dft", "known_error": "These runs use the DFT code's usual PAW data, as the ground state did."}, "notes": ["The gradients are for atoms at rest. Vzz is the tensor's principal value of largest size. A coupling is the size of eQVzz/h, for the isotope's tabulated quadrupole moment Q (Stone, IAEA, INDC(NDS)-0833, 2021). A site's number counts its element's sites in the structure's order.", "Spin–orbit coupling is left out, which can move the gradients at and beside Pt. In our tests it moved some heavy elements' by next to nothing, and Bi's in Bi₂Se₃ by over half.", "We haven't compared a gradient at Pt with measurement, so the known error doesn't cover it.", "The gradients are those of the magnetic state, whose order, uneven filling of the orbitals or slight distortion can give a site a gradient or an asymmetry that the structure's symmetry forbids. Where it makes a site's atoms differ, the largest is given. An NQR line leaves out the hyperfine field of that order, which would split it."], "caution": "Some of these results are doubtful; see the notes after them.", "values": {"sites": {"Y1": {"Vzz_1e21_V_per_m2": -3.26, "asymmetry": 0.0}, "Y2": {"Vzz_1e21_V_per_m2": 3.09, "asymmetry": 0.13}, "Y3": {"Vzz_1e21_V_per_m2": -7.08, "asymmetry": 0.24}, "Pt": {"Vzz_1e21_V_per_m2": 50.6, "asymmetry": 0.0, "Vzz_axis": "along c"}, "Al": {"Vzz_1e21_V_per_m2": -1.49, "asymmetry": 0.79, "isotope": "27Al", "quadrupole_coupling_size_MHz": 5.3, "highest_NQR_line_MHz": 1.45}}}, "structure": {"cell": {"a": 9.753, "c": 9.522}, "sites": [["Y", "2a", 0, 0, 0], ["Y", "6h", 0.5427, 0.0854, 0.25], ["Y", "12k", 0.2055, 0.411, 0.0598], ["Pt", "2c", "1/3", "2/3", 0.25], ["Al", "6h", 0.8832, 0.7664, 0.25]], "relaxed_in": "r²SCAN", "starting_structure": "a calculated one from the Open Quantum Materials Database"}, "ground_state": {"method": "r²SCAN", "program": "dft", "energy_above_hull_meV_per_atom": 2, "magnetic_order": "ferromagnetic", "kind_of_order_is_decided_in_this_method": false}, "notes_on_the_results": {"notes": ["By Löwdin's projections in the DFT code, Pt's d orbitals hold 8.93 electrons, and dxy + dx²−y² − (dxz + dyz)/2 − dz² is +0.01, with z along the axis of Vzz. These counts move charge from anions to cations, so they compare only between sites with like neighbours, and to about 0.03 electron. A positive imbalance makes Vzz more positive, but uneven p orbitals, which aren't counted, often outweigh it.", "The gradient at Pt is what is left of large parts that cancel.", "At Y1, Y2, Y3 and Al, a coarser mesh of k-points may change the gradient by up to a quarter, or by 0.04 × 10²¹ V/m² where it is small.", "The remaining notes are on the crystal's structure and ground state.", "The magnetic order is undecided, since the lowest states are too close to rank with confidence. DFT often gives a metal weak moments that the real one lacks, so this one's may not be real."]}, "run_times": {"this_property": ["r²SCAN single point with electric field gradients (28 atoms, 162 k-points, spin-polarised): 19 min on 4 vCPUs (Intel Xeon).", "r²SCAN single point with electric field gradients on a coarser k-mesh as a check (28 atoms, 5×5×5 k-mesh, spin-polarised): 4.9 min on 4 vCPUs (Intel Xeon).", "r²SCAN single point (28 atoms, 6×6×6 k-mesh, spin-polarised): 2.4 min on 16 vCPUs (AMD EPYC).", "Together these used 2.2 vCPU-hours."]}}